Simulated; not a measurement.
{"formula": "CaSiN2", "space_group": "Pbca", "property": "a calculation that gave no result", "of": "a U for most anions' p and metals' d shells, and the gap", "method": {"name": "ACBN0, starting from the crystal as relaxed in r²SCAN", "program": "Octopus 16.4", "in_general": "ACBN0 gives most anions' p shells and most metals' filled or filling d shells a U, from their Hartree–Fock energy, self-consistently in PBEsol without spin–orbit coupling. Its orbitals aren't orthogonalised, which can change gaps by 1 eV. A magnet starts from its ground state's order, and its orbitals' states aren't searched. On 67 crystals, four magnetic, our tests missed measured gaps by 0.5 eV on average, and by up to 2.4. Our own scripts read the gaps from them."}, "notes": ["Its times may leave out other runs that it had begun."], "structure": {"cell": {"a": 5.121, "b": 10.196, "c": 14.788}, "sites": [["Ca", "8c", 0.1521, 0.2257, 0.1875], ["Ca", "8c", 0.241, 0.509, 0.5651], ["Si", "8c", 0.1837, 0.23, 0.4373], ["Si", "8c", 0.2272, 0.5163, 0.812], ["N", "8c", 0.0949, 0.5232, 0.2156], ["N", "8c", 0.1486, 0.7231, 0.0354], ["N", "8c", 0.1953, 0.5732, 0.4091], ["N", "8c", 0.2234, 0.1799, 0.8382]], "relaxed_in": "r²SCAN", "starting_structure": "a measured one from the Crystallography Open Database"}, "notes_on_the_results": {"notes": ["The calculation was stopped at our limit on time or memory, which doesn't show that ACBN0 fails here."]}, "run_times": {"this_calculation": ["Octopus, PBEsol ACBN0 self-consistent DFT+U ground state, unfinished (64 atoms, 16 k-points, 30×60×88 real-space grid): 5.8 h on 32 vCPUs (Intel Xeon)."]}}